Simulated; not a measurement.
{"formula": "Tl2AgPaS4", "space_group": "P2/m", "property": "orbital make-up of the electronic states", "method": {"name": "r²SCAN+rVV10, with Löwdin's projections of the states", "program": "our DFT code", "known_error": "In our tests on 61 crystals, our DFT code and VASP agreed within 0.05 eV on a centre and 1 point on a share nine times in ten, but another choice of orbitals often changes a share by 10 to 60% of itself, and typically moves a centre by 0.1 eV, or by 0.3 for an early metal's d and 0.7 for a metal's p."}, "notes": ["Our DFT code projects the states on free atoms' orbitals, made orthogonal by Löwdin's method, and our own script averages over energy, so counts and shares are approximate.", "A shell's centre is the mean energy of the middle 80% of its filled states, over all its element's atoms, and its marks are the means around their 10% and 90% points. Its count includes its share of the bonds, so a formally empty shell has one too.", "Energies are from the valence-band top, and states are counted down to −12 eV, or −17 for Tl 6s, Tl 6p, Pa 6d and S 3p. A shell may have gaps between its marks, so its centre is a mean and needn't be a level. Weight in a distant band can pull a mark far out, and the centre too.", "In reality the 5f states of Pa are much changed by spin–orbit coupling and by correlation, which are left out, so their figures are only a rough guide.", "The shares of the highest filled and the lowest empty state are means over any states that are degenerate with them. Those within 0.3 eV can differ, since a flatter band nearby can outweigh that state.", "The rest of the states lies in shells that aren't named, such as most elements' outer s, or in no orbital, as between the atoms. Most metals' empty p shells aren't projected on, so their neighbours' counts and shares take in part of that weight.", "The d shell of Pa is wide enough to take in part of the neighbours' states, so its weight in the filled states can be too high.", "These states are calculated without spin–orbit coupling, which would split Tl 6p.", "The remaining notes are on the crystal's structure and ground state.", "Few compounds of Pa have been made, so a missing competing phase is likelier than usual.", "r²SCAN+rVV10 puts Cu's and Ag's filled d levels too high, so such a compound's gap is typically 0.6 to 1.1 eV too narrow, and can close.", "With spin–orbit coupling a gap in r²SCAN+rVV10 is usually too narrow, so it needn't be nearer the real one than the gap without."], "structure": {"cell": {"a": 6.418, "b": 4.09, "c": 7.863, "beta": 107.32}, "sites": [["Tl", "1a", 0, 0, 0], ["Tl", "1e", 0.5, 0.5, 0], ["Ag", "1f", 0, 0.5, 0.5], ["Pa", "1g", 0.5, 0, 0.5], ["S", "2m", 0.2558, 0, 0.7055], ["S", "2n", 0.2741, 0.5, 0.3008]], "relaxed_in": "r²SCAN+rVV10", "starting_structure": "a calculated one from the Alexandria database"}, "values": {"filled_shells": {"Tl 6s": {"electrons_per_atom": 1.8, "centre_eV": -4.7, "lower_mark_eV": -6.6, "upper_mark_eV": -1.3}, "Tl 6p": {"electrons_per_atom": 1.0, "centre_eV": null, "lower_mark_eV": null, "upper_mark_eV": -1.3}, "Ag 4d": {"electrons_per_atom": 9.8, "centre_eV": -3.28, "lower_mark_eV": -4.2, "upper_mark_eV": -1.4}, "Pa 6d": {"electrons_per_atom": 2.7, "centre_eV": null, "lower_mark_eV": null, "upper_mark_eV": -1.8}, "Pa 5f": {"electrons_per_atom": 1.7, "centre_eV": -1.8, "lower_mark_eV": -3.7, "upper_mark_eV": -0.6}, "S 3p": {"electrons_per_atom": 4.5, "centre_eV": -2.78, "lower_mark_eV": -4.8, "upper_mark_eV": -0.9}}, "shares_within_0.3_eV_of_the_valence_band_top_percent": {"S 3p": 62, "Ag 4d": 21, "Pa 5f": 6, "Tl 6s": 4, "Pa 6d": 3, "Tl 6p": 2, "the rest": 2}, "shares_within_0.3_eV_of_the_conduction_band_bottom_percent": {"Pa 5f": 84, "Tl 6p": 8, "Pa 6d": 4, "S 3p": 2, "the rest": 2}, "shares_of_the_highest_filled_state_percent": {"S 3p": 74, "Ag 4d": 24, "the rest": 2}, "shares_of_the_lowest_empty_state_percent": {"Pa 5f": 78, "Tl 6p": 17, "S 3p": 2, "the rest": 2}}, "ground_state": {"method": "r²SCAN+rVV10", "program": "our DFT code", "energy_above_hull_meV_per_atom": 0, "magnetic_order": "none"}, "notes_on_the_results": {"notes": ["Part of Tl 6p lies far down, among the s bands, which pull its lower mark down to −12.5 eV, and can pull its centre too, which comes out at −5.02 eV, so neither is given as a value.", "Part of Pa 6d lies far down, among the s bands, which pull its lower mark down to −12.8 eV, and can pull its centre too, which comes out at −5.10 eV, so neither is given as a value."]}, "run_times": {"this_property": ["Our DFT code, r²SCAN+rVV10 single point with density of states (8 atoms, 140 k-points, 1,008-point k-mesh for the density of states): 13 s on 16 vCPUs (AMD EPYC)."]}}